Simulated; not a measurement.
{"formula": "GaN", "space_group": "P6_3mc", "property": "the electronic and static permittivities, Born charges and optical vibrations at Γ", "method": {"name": "the dielectric response, starting from the crystal as relaxed in revPBE+D3", "program": "our DFT code", "run_in": "revPBE+D3", "as_run": ["Our DFT code calculated the response to a field and the vibrations at Γ by perturbation theory in revPBE+D3, for the relaxed crystal. The k-mesh may be coarse for the vibrations. It wasn't refined further, since a small error in their forces would change the static permittivity by under 4%."], "by_quantity": ["birefringence: revPBE+D3, of the electrons alone, at long wavelengths; in size", "refractive index: revPBE+D3, of the electrons alone, at long wavelengths"], "in_general": "Perturbation theory gives the electronic permittivity and, except in most magnets, the Born charges. Where it can't take the ground state's functional, another stands in. Harmonic vibrations give the ions' part. Against measurements, r²SCAN's electronic permittivity was typically 5% off (HSE06's 2%), at worst 31% high or 66% low, and the top frequency 3%. Across 120 crystals, r²SCAN's static permittivity was typically 4% off below 20, and 21% above. Our DFT code gives the electrons' response and force constants. A repeat uses VASP. Our own scripts take slopes where runs give only forces or Berry phases, impose symmetry and sum rules, find the modes, and apply Gonze and Lee's formulas."}, "notes": ["Our DFT code calculated the response to a field and the vibrations at Γ by perturbation theory in revPBE+D3, for the relaxed crystal. The k-mesh may be coarse for the vibrations. It wasn't refined further, since a small error in their forces would change the static permittivity by under 4%."], "structure": {"cell": {"a": 3.192, "c": 5.203}, "sites": [["Ga", "2b", "1/3", "2/3", 0], ["N", "2b", "1/3", "2/3", 0.3766]], "relaxed_in": "revPBE+D3", "starting_structure": "a calculated one from the Materials Project"}, "values": {"electronic_permittivity": 5.84, "static_permittivity": 10.4, "refractive_index": 2.418, "birefringence": 0.039, "lowest_optical_vibration_at_Γ_in_cm⁻¹": 134, "highest_vibration_at_Γ_without_the_longitudinal_shift_in_cm⁻¹": 680, "highest_vibration_at_Γ_with_the_longitudinal_shift_in_cm⁻¹": 720}, "notes_on_the_results": {"notes": ["Electronic permittivity ε∞, with the ions held: 5.78 in the plane of a and b and 5.97 along c, with a mean of 5.84. Well below the gap and above the vibrations, the mean gives a refractive index of 2.418, and the birefringence is 0.039, with the higher index for a field along c.", "Born charges in e, as means over directions: Ga +2.68, N −2.68. For a shift and a field along c they are +2.77 and −2.77.", "Static permittivity, with the ions free and the cell held: 10.0 in the plane of a and b and 11.1 along c, with a mean of 10.4. Of the 4.56 that the ions add to the mean, 2.84 comes from the vibration at 546 cm⁻¹ (kinetic energy 83% N and 17% Ga) and 1.72 from that at 524 cm⁻¹ (83% N and 17% Ga). The polar vibrations' mean frequency, weighted by what each adds and taken over inverse squares, is 537 cm⁻¹.", "Optical vibrations at Γ, without the longitudinal shift, in cm⁻¹: 134 (×2), 328, 524*, 546* (×2), 556 (×2), 680. Those marked * are infrared-active. The lowest one's kinetic energy is 88% Ga and 12% N, and the highest one's 100% N. With the field that a long polar wave brings, the highest frequency in any direction is 720 cm⁻¹, and that vibration's kinetic energy is 83% N and 17% Ga."]}, "run_times": {"this_calculation": ["Our DFT code, revPBE+D3 DFPT Γ-point phonons, permittivity and Born charges with their ground state (4 atoms, 405 k-points, 1,152-point k-mesh for the field's response in a reduced basis): 36 s on 4 vCPUs (Intel Xeon)."]}}